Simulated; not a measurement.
{"formula": "LaYFe10", "space_group": "Pmmm", "property": "magnetic moments under pressure", "method": {"name": "r²SCAN, from cells of slightly less and more volume with the shape and atoms relaxed, at 0 K", "program": "dft", "known_error": "In our tests of r²SCAN on three strongly magnetic metals, the net moment's fall with pressure was within 12% of the measured one in two of them, but three times too small in YFe₂, and in 29 crystals whose d ln m/d ln V was 1 or more, another meta-GGA found no magnetic order in half, and typically differed by a factor of two in the rest."}, "notes": ["The remaining notes are on the crystal's structure and ground state.", "r²SCAN puts the magnetic metals Cr, Fe and Co too low in energy beside many of their compounds, so one that has been made can seem unstable, most of all where that element is among its competing phases.", "r²SCAN can give a metal moments that are too large, or that the real one lacks, and can choose the wrong order."], "structure": {"cell": {"a": 3.928, "b": 5.221, "c": 9.043}, "sites": [["La", "1a", 0, 0, 0], ["Y", "1g", 0, 0.5, 0.5], ["Fe", "1d", 0.5, 0, 0.5], ["Fe", "1f", 0.5, 0.5, 0], ["Fe", "2q", 0, 0, 0.3372], ["Fe", "2r", 0, 0.5, 0.171], ["Fe", "4v", 0.5, 0.2547, 0.2584]], "relaxed_in": "r²SCAN", "starting_structure": "a guess, made by putting other elements into a known structure and scaling its cell"}, "values": {"log_moment_slope_with_log_volume": 0.66, "hydrostatic_bulk_modulus_GPa": 109}, "ground_state": {"method": "r²SCAN", "program": "dft", "energy_above_hull_meV_per_atom": 74, "magnetic_order": "ferromagnetic"}, "notes_on_the_results": {"notes": ["With 2% less and more volume (steps of 0.02 in ln V), and the shape and atoms relaxed, in the same magnetic order, the pressure changes by +2.23 and −2.13 GPa, which is a bulk modulus of 109 GPa. Each 1% of volume changes a by 0.18%, b by 0.43% and c by 0.40%.", "The integral of the spin density's size, which is 2.60 μB per atom, changes by −1.36% when squeezed and by +1.26% when stretched, so d ln m/d ln V is 0.66. The net moment changes by −0.286 and +0.247 μB per formula unit."]}, "run_times": {"this_property": ["r²SCAN relaxation in a fixed cell, 8 runs (12 atoms, 504 k-points, spin-polarised, 3 steps): 61 to 94 s each on 16 vCPUs (Intel Xeon), summing to 10 min."]}}